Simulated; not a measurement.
{"formula": "ZnAl2Te3Se", "space_group": "P1", "property": "refractive index and optical absorption", "method": {"name": "r²SCAN+rVV10 by independent particles, moved to HSE06's gap, without excitons, local fields, phonons or spin–orbit coupling", "program": "dft", "known_error": "In our tests on 54 crystals with direct gaps over 1.2 eV, it missed the refractive index measured below the gap by 3% on average, while Abbe numbers were about a quarter too high, and absorption near the edge was often only half the measured."}, "notes": ["If p, d or f levels of Te form a band edge, spin–orbit coupling mixes them, which can shrink the spread between polarisations.", "The onsets share the error of HSE06's gap. In our tests on 150 semiconductors to which it gave 1 to 4 eV, HSE06 missed the measured gap by 0.3 eV on average, and was up to about 1 eV too narrow in ionic ones.", "The remaining notes are on the crystal's structure and ground state.", "The gap in r²SCAN+rVV10 is typically 20 to 30% too narrow, by our tests.", "With spin–orbit coupling a gap in r²SCAN+rVV10 is usually too narrow, so it needn't be nearer the real one than the gap without."], "caution": "Some of these results are doubtful; see the notes after them.", "structure": {"cell": {"a": 5.896, "b": 5.9, "c": 7.099, "alpha": 114.45, "beta": 113.51, "gamma": 90.85}, "sites": [["Zn", "1a", 0, 0, 0], ["Al", "1a", 0.247, 0.719, 0.4838], ["Al", "1a", 0.4812, 0.4803, 0.0031], ["Te", "1a", 0.0933, 0.5858, 0.7297], ["Te", "1a", 0.6203, 0.1213, 0.7288], ["Te", "1a", 0.8624, 0.8787, 0.2656], ["Se", "1a", 0.3747, 0.3641, 0.2517]], "relaxed_in": "r²SCAN+rVV10", "starting_structure": "a calculated one from the Open Quantum Materials Database"}, "values": {"refractive_index_at_long_wavelengths": 2.65, "electronic_permittivity": 7.02, "refractive_index_at_589_nm": 2.87, "refractive_index_at_589_nm_by_polarisation": {"at 42° from b": 2.85, "at 33° from a": 2.87, "at 52° from c": 2.91}, "birefringence_at_long_wavelengths": 0.031, "birefringence_at_589_nm": 0.057, "abbe_number": null, "onset_of_direct_absorption_at_1_per_μm_eV": 2.67, "onset_above_band_gap_eV": 0.21, "onset_of_direct_absorption_at_10_per_μm_eV": 3.34, "direct_absorption_at_589_nm_per_μm": 0, "efficiency_of_an_ideal_solar_cell_0.5_μm_thick_by_direct_absorption_percent": 8.6}, "ground_state": {"method": "r²SCAN+rVV10", "program": "dft", "energy_above_hull_meV_per_atom": 13, "magnetic_order": "none"}, "notes_on_the_results": {"notes": ["Every transition is moved up by 0.39 eV, which makes the least direct gap 2.54 eV, as in HSE06. The band gap in HSE06 is 2.45 eV, and without phonons nothing is absorbed between the two.", "The transition across r²SCAN+rVV10's least direct gap, at Γ, is allowed: its Kane energy 2|p|²/m is 1.15 eV, as a mean over polarisations. Another strong transition lies only 0.07 eV higher, and isn't counted.", "Some polarisation reaches 1 per μm at 2.63 eV, and at 2.83 eV all of them do, a spread of 0.20 eV. The first polarisation lies at 51° from b and the last at 29° from b, 78° apart.", "Up to 10 eV, the mean ε₂, smoothed, has a peak of 15 at 5.3 eV.", "The mean index rises by 0.2284 from 656 to 486 nm, for an Abbe number of 8.2, which doesn't count, since the crystal absorbs at or near those wavelengths.", "Sunlight (AM1.5G) offers 6.8 mA/cm² above the band gap of 2.45 eV, of which a film 500 nm thick on a mirror, with no reflection at its front, absorbs 4.4 by direct transitions. With only the radiative loss of a perfect absorber with that gap, a film's efficiency would be 8.6%.", "Spin–orbit coupling, which is left out, narrows the least direct gap by 0.22 eV, and may move the onsets by as much."]}, "run_times": {"this_property": ["HSE06 single point with band energies (7 atoms, 4×4×4 k-mesh, bands at 1 k-point): 30 s on 16 vCPUs (AMD EPYC).", "r²SCAN+rVV10 single point with independent-particle optics, 2 runs (7 atoms, 100 k-points): 45 s (1 k-point for the optics, 14 empty bands) and 5.5 min (37 empty bands) on 4 vCPUs (AMD EPYC).", "Together these used 33 vCPU-minutes."]}}